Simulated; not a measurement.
{"formula": "Cs2LiInP2", "space_group": "Ibam", "property": "orbital make-up of the electronic states", "method": {"name": "r²SCAN+rVV10, with Löwdin's projections of the states", "program": "our DFT code", "known_error": "In our tests on 61 crystals, our DFT code and VASP agreed within 0.05 eV on a centre and 1 point on a share nine times in ten, but another choice of orbitals often changes a share by 10 to 60% of itself, and typically moves a centre by 0.1 eV, or by 0.3 for an early metal's d and 0.7 for a metal's p."}, "notes": ["Our DFT code projects the states on free atoms' orbitals, made orthogonal by Löwdin's method, and our own script averages over energy, so counts and shares are approximate.", "A shell's centre is the mean energy of the middle 80% of its filled states, over all its element's atoms, and its marks are the means around their 10% and 90% points. Its count includes its share of the bonds, so a formally empty shell has one too.", "Energies are from the valence-band top, and states are counted down to −17 eV. A shell may have gaps between its marks, so its centre is a mean and needn't be a level. Weight in a distant band can pull a mark far out, and the centre too.", "The shares of the highest filled and the lowest empty state are means over any states that are degenerate with them. Those within 0.3 eV can differ, since a flatter band nearby can outweigh that state.", "The empty d shell of Cs isn't projected on, so the other atoms' shares take in part of that weight.", "These states are calculated without spin–orbit coupling, which would split Cs 5p and In 5p.", "The remaining notes are on the crystal's structure and ground state.", "The gap in r²SCAN+rVV10 is typically 20 to 30% too narrow, by our tests."], "caution": "Some of these results are doubtful; see the notes after them.", "values": {"filled_shells": {"Cs 5p": {"electrons_per_atom": 5.9, "centre_eV": -9.49, "lower_mark_eV": -10.2, "upper_mark_eV": -8.8}, "In 5s": {"electrons_per_atom": 1.0, "centre_eV": -5.71, "lower_mark_eV": -10.7, "upper_mark_eV": -4.1}, "In 5p": {"electrons_per_atom": 1.8, "centre_eV": null, "lower_mark_eV": null, "upper_mark_eV": -1.3}, "P 3p": {"electrons_per_atom": 4.4, "centre_eV": -1.42, "lower_mark_eV": -3.9, "upper_mark_eV": -0.3}}, "shares_within_0.3_eV_of_the_valence_band_top_percent": {"P 3p": 92, "In 5p": 1, "the rest": 8}, "shares_within_0.3_eV_of_the_conduction_band_bottom_percent": {"In 5s": 14, "P 3p": 13, "In 5p": 3, "the rest": 70}, "shares_of_the_highest_filled_state_percent": {"P 3p": 95, "the rest": 5}, "shares_of_the_lowest_empty_state_percent": {"In 5s": 16, "P 3p": 12, "the rest": 72}}, "structure": {"cell": {"a": 6.434, "b": 16.473, "c": 6.501}, "sites": [["Cs", "8j", 0.2307, 0.1764, 0], ["Li", "4a", 0, 0, 0.25], ["In", "4b", 0.5, 0, 0.25], ["P", "8j", 0.2355, 0.4152, 0]], "relaxed_in": "r²SCAN+rVV10", "starting_structure": "a calculated one, made by putting other elements into a structure from the Materials Project or the Crystallography Open Database and relaxing it with the learned potential PET-OMat"}, "ground_state": {"method": "r²SCAN+rVV10", "program": "our DFT code", "energy_above_hull_meV_per_atom": 0, "magnetic_order": "none"}, "notes_on_the_results": {"notes": ["Part of In 5p lies far down, among the s bands, which pull its lower mark down to −10.1 eV, and can pull its centre too, which comes out at −4.53 eV, so neither is given as a value.", "The highest energy at which Cs 5p holds most of the states is −8.79 eV, with no empty range between that and the next filled states.", "The rest of the states lies in shells that aren't named, such as most elements' outer s, or in no orbital, as between the atoms. At the conduction-band bottom it is so large that the named shells are a poor description. Most metals' empty p shells aren't projected on, so their neighbours' counts and shares take in part of that weight.", "The remaining notes are on the crystal's structure and ground state.", "The crystal's strongest bonds, judged by their lengths, formed layers before its relaxation, and now form a three-dimensional network."]}, "run_times": {"this_property": ["Our DFT code, r²SCAN+rVV10 single point with density of states (12 atoms, 5×5×5 k-mesh, 10×10×10 k-mesh for the density of states): 47 s on 16 vCPUs (Intel Xeon)."]}}